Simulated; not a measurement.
{"formula": "Rb3Pr3P4S16", "space_group": "P-1", "property": "point defect", "of": {"defect": "Ce on Pr's site", "site_is_one_of": [["Pr", "2i", 0.2462, 0.4685, 0.9978], ["Pr", "2i", 0.2571, 0.7193, 0.2644], ["Pr", "2i", 0.2681, 0.9836, 0.5254]]}, "method": {"name": "r²SCAN+rVV10 supercell at one k-point, searched from several starting structures in PBEsol, corrected for its size, and set against HSE06's band edges", "program": "VASP 6.6.1, with our DFT code for the band edges and the permittivity, and pydefect 0.10.1 for the correction", "known_error": "Levels of a 4f shell weren't checked against measurement, but in r²SCAN Eu's lay 1.1 and 2.9 eV nearer the valence band, in two crystals, than an empirical model of spectra puts them; formation energies were 0.5 eV off for Schottky and Frenkel pairs, nearly all in halides, and a like calculation of neutral oxygen vacancies was 0.8 eV off."}, "notes": ["Charges from +1 to −3 were calculated, in a supercell of 104 atoms whose images lie 12.8 Å apart. There, at one mean-value k-point, away from Γ, VASP relaxed 21 defect structures with PBEsol, and then, with r²SCAN+rVV10, the best at each charge that the defect held. A relaxation stops, often at its first step in the second functional, once it is predicted to gain under 4 meV more in the first or 8 meV in the second, and that gain is counted. One that runs out of steps may have up to 50 meV left. The size correction (after Kumagai and Oba) uses a static permittivity of 6.2 to 9.6 by axis.", "Only the nearest neighbours are listed, so longer bonds may be left out.", "The remaining notes are on the crystal's structure and ground state.", "Pr is calculated as trivalent, with its 4f electrons held in the core, so their moment and levels are left out. Its PAW file is pslibrary's, regenerated with an added f projector that was set by agreement with VASP.", "The gap in r²SCAN+rVV10 is usually too narrow, but the 4f levels that are left out, above all Pr's and Tb's, can really lie inside a wide gap, and make the real one narrower still."], "caution": "Some of these results are doubtful; see the notes after them.", "structure": {"cell": {"a": 9.267, "b": 10.505, "c": 14.499, "alpha": 83.52, "beta": 87.93, "gamma": 80.34}, "sites": [["Rb", "2i", 0.1105, 0.1901, 0.2537], ["Rb", "2i", 0.231, 0.4207, 0.6492], ["Rb", "2i", 0.2934, 0.9181, 0.923], ["Pr", "2i", 0.2462, 0.4685, 0.9978], ["Pr", "2i", 0.2571, 0.7193, 0.2644], ["Pr", "2i", 0.2681, 0.9836, 0.5254], ["P", "2i", 0.0329, 0.2791, 0.9021], ["P", "2i", 0.0528, 0.7465, 0.489], ["P", "2i", 0.4944, 0.4281, 0.1848], ["P", "2i", 0.4928, 0.0647, 0.6853], ["S", "2i", 0.0011, 0.6839, 0.9612], ["S", "2i", 0.0589, 0.9133, 0.3959], ["S", "2i", 0.0581, 0.876, 0.1244], ["S", "2i", 0.0752, 0.5581, 0.1751], ["S", "2i", 0.1279, 0.5891, 0.4228], ["S", "2i", 0.1569, 0.2522, 0.4667], ["S", "2i", 0.1799, 0.747, 0.6011], ["S", "2i", 0.252, 0.2593, 0.883], ["S", "2i", 0.2732, 0.0803, 0.7038], ["S", "2i", 0.2862, 0.6311, 0.8281], ["S", "2i", 0.3957, 0.9414, 0.1949], ["S", "2i", 0.3943, 0.2885, 0.1389], ["S", "2i", 0.43, 0.4662, 0.314], ["S", "2i", 0.4436, 0.6016, 0.0959], ["S", "2i", 0.4476, 0.1016, 0.3789], ["S", "2i", 0.4511, 0.7852, 0.4058]], "relaxed_in": "r²SCAN+rVV10", "starting_structure": "a measured one from the Crystallography Open Database"}, "values": {"stable_charges": null, "transition_levels": null, "formation_energy_with_fermi_level_at_valence_band_top_eV": null, "formation_energy_with_fermi_level_in_mid_gap_eV": null}, "ground_state": {"method": "r²SCAN+rVV10", "program": "our DFT code", "energy_above_hull_meV_per_atom": 0, "magnetic_order_without_4f_moments": "none"}, "notes_on_the_results": {"notes": ["The band edges are HSE06's, by our DFT code, 3.3 eV apart. Aligned by the mean electrostatic potential, HSE06's valence-band top lies 0.41 eV below r²SCAN+rVV10's, and its conduction-band bottom 0.28 eV above r²SCAN+rVV10's, whose gap is 2.58 eV with the supercell's settings. The 4f electrons of Pr are held in the core, so any band edge, level or trapping that they would bring is left out. Unless it is said below, a deep level stays put while those edges move, so its depth changes by that edge's shift.", "The defect's levels aren't settled, since at a charge of 0, −1, −2 and −3 a run didn't finish or didn't settle.", "The study goes on without counting those runs of the defect, so none of the numbers below is settled. That leaves no calculated state at a charge of −2, though one there may be stable. It may lie far lower, so any formation energy below may be far too high, and any charge beyond those that were calculated is a guess. As the Fermi level rises through the gap, the defect's charge goes from +1 to 0. (+1/0) lies 0.88 eV above the valence-band top and 2.39 eV below the conduction-band bottom. A missing state could only deepen the donor level.", "At a charge of +1, it has 8 S at 2.74 to 3.06 Å and 1 P at 3.45 Å, where Pr had 8 S at 2.85 to 3.14 Å and 1 P at 3.45 Å. At a charge of 0, with one unpaired electron and 97% of the atoms' spin on one Ce, it has 8 S at 2.82 to 3.13 Å and 1 P at 3.46 Å, where Pr had 8 S at 2.85 to 3.14 Å and 1 P at 3.45 Å.", "Formation energy, not settled: 0.02 eV with the Fermi level in mid-gap (−0.86 eV at the valence-band top and 0.02 eV at the conduction-band bottom), under the conditions of growth that favour the defect most, with chemical potentials, counted from the elements at 0 K, of −6.06 eV for Ce and −6.09 eV for Pr, in equilibrium with solid CePS₄ from the Materials Project and solid Rb₃CeP₂S₈ (structure by analogy). Where the energy is below zero, the defect would form until it had moved the Fermi level.", "At a charge of +1 the defect can capture an electron from the conduction-band bottom, which frees 2.39 eV. Its luminescence isn't settled, since its levels aren't, so these numbers are only for information. The atoms then move, by 2.3 amu^½ Å in mass-weighted distance, and give 0.47 eV to phonons, so the emission peaks at 1.92 eV. Of that relaxation, 0.13 eV is the correction for the cell's size, mostly for the ions' polarisation beyond it. The motion and its forces are only those within the cell. By the forces that set off that motion, the phonons' mean energy is 29 meV, and so the Huang–Rhys factor is 16. That makes the band 0.28 eV wide at half its height in the cold, and 0.39 eV at 300 K. The two states' parabolas cross 2.0 eV up, which is the classical barrier to capture without light. Any error in HSE06's gap passes into these energies.", "At a charge of +1, 0, −1, −2 and −3 at least one starting structure didn't settle, or rearranged the whole cell, and is left out. It didn't settle on every site, so a lower one may have been missed. Where Ce has a partly filled d or f shell, its levels are less sure, since r²SCAN misplaces such a shell. Spin–orbit coupling is left out, though it is strong in the f shell of Ce."]}, "run_times": {"this_property": ["Our DFT code, r²SCAN single point, 2 runs (52 atoms): 21 s (8 k-points) and 33 s (32 k-points) on 16 vCPUs (Intel Xeon).", "Our DFT code, r²SCAN single point with band energies, 4 runs (52 atoms): from 17 s (18 k-points, bands at 4 k-points) to 90 s (8 k-points, bands at 41 k-points) on 16 vCPUs (Intel Xeon), summing to 3.5 min.", "Our DFT code, HSE06 single point with band energies (52 atoms, 4 k-points, bands at 3 k-points): 13 min on 32 vCPUs (Intel Xeon).", "Our DFT code, r²SCAN DFPT Γ-point phonons, permittivity and Born charges with their ground state (52 atoms, 12 k-points, 16-point k-mesh for the field's response in a reduced basis): 2.4 h on 16 vCPUs (AMD EPYC).", "pydefect, finite-size charge corrections, 9 runs: 2 to 4 s each on 4 vCPUs, summing to 25 s.", "Its runs, timed or not, include those on the perfect crystal, and any on an element, but not those behind its hull of competing phases."]}}